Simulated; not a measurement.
{"formula": "LiEuSb", "space_group": "Pnma", "property": "surface energy and work function", "of": {"face": "(1 0 0)", "termination": "half a plane of Eu, with Li at 1.28 Å beneath it as cut"}, "method": {"name": "r²SCAN+rVV10 on a slab", "program": "dft", "known_error": "In our r²SCAN tests on four faces of Fe and Ni, work functions were 0.25 to 1.0 eV too low, and Fe's mean surface energy matched measurement; other magnets' are untested."}, "notes": ["The slab was started in the crystal's magnetic order, and no other was tried at the face.", "The surface stress is rough: in our test on one face of a metal, it went from 0.8 to 1.9 N/m with the mesh and the thickness.", "The moments are sizes, for each element's outermost atoms, however deep those lie. Each is within a sphere whose radius is about 0.4 of its atom's shortest bond, so a change in that bond at the face changes the value by that alone.", "The cut leaves half of one plane on each side, and a face that ends in a whole plane can have very different values.", "The cut breaks 15.2 Eu–Sb (3.29 to 3.63 Å), 15.2 Li–Eu (3.23 to 3.69 Å), 5.1 Li–Sb (3.04 Å) and 2.5 Eu–Eu (3.95 Å) bonds per nm², for the two new faces together.", "The slab is bare and stoichiometric. A learned potential (PET-OMat) chose its cut and starting positions, from which r²SCAN+rVV10 relaxed it. A reconstruction may have been missed, and no other thickness was tried.", "The values leave out spin–orbit coupling.", "The remaining notes are on the crystal's structure and ground state.", "r²SCAN can make the volume of a compound of divalent Eu 5% too small."], "caution": "Some of these results are doubtful; see the notes after them.", "values": {"surface_energy_J_per_m2": 0.97, "work_function_eV": 2.49, "tensile_surface_stress_averaged_over_directions_N_per_m": 0.3, "outer_atoms_move_out_from_slab_middle_A": {"Eu": {"least": -0.23, "greatest": -0.09}}, "moment_within_spheres_of_topmost_atoms_μB": {"Eu": 6.96}, "their_moment_within_spheres_in_the_crystal_μB": {"Eu": 6.89}}, "structure": {"cell": {"a": 7.79, "b": 4.749, "c": 8.296}, "sites": [["Li", "4c", 0.164, 0.25, 0.0772], ["Eu", "4c", 0.0034, 0.25, 0.7118], ["Sb", "4c", 0.2737, 0.25, 0.4078]], "relaxed_in": "r²SCAN+rVV10", "starting_structure": "a calculated one from the Materials Project", "slab": {"atoms": 48, "thickness_A": 15.6, "surface_cell": {"a": 8.3, "b": 9.5, "gamma": 90.0}}}, "ground_state": {"method": "r²SCAN+rVV10", "program": "dft", "energy_above_hull_meV_per_atom": 0, "magnetic_order": "ferromagnetic"}, "notes_on_the_results": {"notes": ["Those differ slightly, which adds to the error of any difference between the runs, and can by itself fail a check.", "Another cut of this face gives 0.89 J/m².", "The remaining notes are on the crystal's structure and ground state.", "r²SCAN puts europium's filled 4f states too high, which often closes a gap, and then makes its magnetic order unreliable. In that functional the crystal's electrons nearly fill whole bands, so the real one may well be a semiconductor.", "Spin–orbit coupling takes the ground state's density of states at the Fermi level from 0.15 to 0.70 per eV per atom. So large a change may come from a sharp peak, and is then unreliable.", "r²SCAN+rVV10 can choose the wrong magnetic order in a metal."]}, "run_times": {"this_property": ["The learned potential PET-OMat, first guess at the structure, which DFT may not use (12 atoms): 9 s on 4 vCPUs (AMD EPYC).", "The learned potential PET-OMat, screening and relaxations of candidate slabs, 4 runs (at most 96 atoms): from 27 s (1 face) to 3.4 min (13 faces) on 16 vCPUs, summing to 5.3 min.", "r²SCAN+rVV10 relaxation in a fixed cell, 5 runs (spin-polarised, cell with vacuum): from 73 s (24 atoms, 40 k-points, 4 steps) to 3.8 min (48 atoms, 20 k-points, 5 steps) on 16 vCPUs (AMD EPYC), summing to 10 min.", "r²SCAN+rVV10 single point, 8 runs (spin-polarised): from 36 s (12 atoms, 756 k-points) to 4.9 min (48 atoms, 42 k-points, cell with vacuum) on 16 vCPUs (AMD EPYC), summing to 12 min.", "r²SCAN+rVV10 single point (24 atoms, 84 k-points, spin-polarised, cell with vacuum): 7.7 min on 16 vCPUs (AMD EPYC).", "Together these used 9.6 vCPU-hours.", "These runs were for 5 cuts of its faces together."]}}